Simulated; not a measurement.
{"formula": "Na3Sc3RhO8", "space_group": "R-3m", "property": "effective masses", "method": {"name": "r²SCAN without spin–orbit coupling or phonons, as the bare bands' conductivity masses, averaged over each edge's carriers at 300 K", "program": "The DFT code and BoltzTraP2 26.3.1"}, "notes": ["A carrier's mass is the harmonic mean over directions.", "The distance to the next band is the least at one k-point, among the states within 0.1 eV of the edge.", "The masses are averaged over magnetic domains.", "The moments are held in their order, which a real crystal may have lost at 300 K. Another order, even of nearly the same energy, can halve or double a heavy mass.", "Values are capped at 50 mₑ. A heavier mass is only rough, and the interpolation's noise can make it far too light.", "The remaining notes are on the crystal's structure and ground state.", "r²SCAN can choose the wrong magnetic order, or give one to a crystal that really has none."], "caution": "Some of these results are doubtful; see the notes after them.", "values": {"electron_mass_mₑ": 3.6, "electron_masses_by_direction_mₑ": {"in the ab plane": 2.4, "along c": "over 50"}, "electron_density_of_states_mass_mₑ": 8.6, "effective_density_of_conduction_states_at_300_K_per_cm3": 6.3e+20, "distance_to_the_next_conduction_band_of_its_spin_eV": 2.02, "hole_mass_mₑ": 4.3, "hole_masses_by_direction_mₑ": {"in the ab plane": 3.2, "along c": 12}, "hole_density_of_states_mass_mₑ": 4.8, "effective_density_of_valence_states_at_300_K_per_cm3": 2.6e+20, "distance_to_the_next_valence_band_of_its_spin_eV": 0.0}, "structure": {"cell": {"a": 6.235, "c": 16.273}, "sites": [["Na", "9d", 0.5, 0, 0.5], ["Sc", "9e", 0.5, 0, 0], ["Rh", "3a", 0, 0, 0], ["O", "6c", 0, 0, 0.2664], ["O", "18h", 0.1598, 0.8402, 0.066]], "relaxed_in": "r²SCAN", "starting_structure": "a calculated one from the Alexandria database"}, "ground_state": {"method": "r²SCAN", "program": "dft", "energy_above_hull_meV_per_atom": 29, "magnetic_order": "antiferromagnetic", "kind_of_order_is_decided_in_this_method": false}, "notes_on_the_results": {"notes": ["Electrons: 2.41 mₑ in the ab plane and 600 along c, with a harmonic mean of 3.61. Their density-of-states mass, with all bands and valleys, is 8.56 mₑ. At the edge's own wavevector, the next band of its spin lies 2.02 eV higher. Among the states within 0.1 eV of the edge, that vertical distance is no smaller.", "The gap of these bands, 0.19 eV, is well under HSE06's, 1.72, but HSE06 can overstate the gaps of such compounds, so either may be the nearer.", "The real crystal may be a metal, without these band edges.", "The magnetic cell is twice as large as the crystal's primitive cell. That folds the bands, so the next band can be the same one, brought from another wavevector.", "The remaining notes are on the crystal's structure and ground state.", "The magnetic order is undecided, since the lowest states are too close to rank with confidence.", "In its magnetic order, a distortion strains the crystal by up to 0.6% and shifts atoms by up to 0.03 Å, which is averaged out in the structure that is given.", "Without a U, the gap in r²SCAN of a compound with moments on an open d shell can be several times too narrow.", "The ground state leaves out spin–orbit coupling, which is strong on Rh, and can change or remove the moments, and with them the order and any gap."], "on_the_method": {"known_error": "We have no test on magnets or on bands as narrow as its electrons' and holes', whose masses depend strongly on the functional, and whose real carriers often hop as small polarons."}}, "run_times": {"this_property": ["r²SCAN single point with band energies, 5 runs (30 atoms, 256 k-points, spin-polarised): from 50 s (bands at 50 k-points) to 4.2 min (bands at 320 k-points) on 16 vCPUs, summing to 13 min.", "BoltzTraP2, band interpolation and Boltzmann transport (30 atoms, 10 bands, 559 irreducible k-points): 8 s on 4 vCPUs (AMD EPYC).", "Together these used 3.5 vCPU-hours."]}}